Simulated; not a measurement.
{"formula": "La3Pt4In4", "space_group": "Immm", "property": "optical response and colour of a metal", "method": {"name": "r²SCAN", "program": "dft", "known_error": "In our tests on 21 metals, its reflectance near 633 nm missed the measured one by 4 percentage points in the median, but by 19 to 28 in copper, TiN and AuAl₂, and in an earlier test by 38 in VN."}, "notes": ["The spectrum is that of independent particles, without local fields or spin–orbit coupling. The free electrons' damping isn't calculated, but taken as 0.1 eV. The transitions between bands are smeared by 0.1 eV, and their lifetimes, which would smooth peaks and dips, are left out.", "A reflectance is a flat surface's at normal incidence, and the colour is that of its mirror reflection in daylight. They and ε are means over polarisations. The film is free-standing and has that mean ε, and the sunlight is AM1.5G. The sphere is far smaller than the wavelength, and a value for a range is a mean over photon energy. The dip is the lowest clear local minimum from 390 to 750 nm, and its place is only rough.", "r²SCAN misplaces the f levels of La, so the transitions from or to them are unreliable.", "The lowest plasmon is taken as the first energy at which ε₁ rises through zero with an ε₂ under 2, or under 5 if that zero is sharp. The strongest peak of energy loss can lie far higher. Over 8 eV ε₁ often grazes zero, so the plasmon can be many eV wide, and another zero could have counted. Its energy hasn't been tested against measurement."], "values": {"unscreened_plasma_energy_of_free_electrons_eV": 3.41, "least_unscreened_plasma_energy_over_polarisations_eV": 2.75, "polarisation_of_plasmon_and_onset": "along a", "lowest_plasmon_eV": 12.25, "interband_onset_eV": null, "reflectance_percent": {"450 nm": 50, "550 nm": 45, "633 nm": 47, "650 nm": 47}, "permittivity_at_633_nm": {"ε1": 1.2, "ε2": 14}, "dip_in_reflectance": {"wavelength_nm": 560, "reflectance_percent": 44}, "interband_ε2": {"0.5 eV": 83, "0.75 eV": 46, "1 eV": 31, "1.25 eV": 28, "1.5 eV": 22, "2 eV": 14, "3 eV": 14, "5 eV": 7.5}, "colour_CIELAB": {"L*": 74, "a*": 0, "b*": -4, "C*": 4}, "sunlight_absorbed_by_an_opaque_piece_percent": 43, "daylight_through_a_10_nm_film_percent": 29, "width_of_hyperbolic_range_eV": 0.0, "absorption_of_a_small_sphere_in_water_um2_per_um3": {"400 to 700 nm": 16, "700 to 1350 nm": 6.4}, "mean_interband_ε2_from_800_to_2500_nm": 38}, "structure": {"cell": {"a": 4.168, "b": 8.027, "c": 15.343}, "sites": [["La", "2a", 0, 0, 0], ["La", "4j", 0.5, 0, 0.3853], ["Pt", "4h", 0, 0.2124, 0.5], ["Pt", "4i", 0, 0, 0.2306], ["In", "8l", 0, 0.3046, 0.3257]], "relaxed_in": "r²SCAN", "starting_structure": "a calculated one from the Alexandria database"}, "ground_state": {"method": "r²SCAN", "program": "dft", "energy_above_hull_meV_per_atom": 0, "magnetic_order": "none"}, "notes_on_the_results": {"notes": ["The free electrons' plasma energy is 3.41 eV (4.3 along a, 3.0 along b and 2.8 along c). The plasmon is given for light polarised along a, where the crystal conducts best. That polarisation's ε₁ first rises through zero at 1.93 eV, but with an ε₂ of 13 that is too damped to count as a plasmon. The lowest zero that is sharp, or has little loss, is the plasmon at 12.25 eV.", "Up to 8 eV, the mean ε₂ of the transitions between bands has a local peak of 19 at 2.5 eV. For light polarised along a, the ε₂ of the transitions between bands is already over 1 at 0.3 eV, the lowest energy that is looked at, so no onset is given. A clear window, in which it stays under 1 just above the plasmon, is looked for only where the plasmon lies under 5 eV.", "At 633 nm, depending on the polarisation, it reflects 46% along a, 45% along b and 49% along c, a contrast of 4 points.", "The absorption of a small sphere of it in water has no strong, clear peak between 0.5 and 5 eV, but rises to 63 μm² per μm³ by 5 eV. The sphere's plasmon needs ε₁ near −3.5 and a small ε₂.", "From 2.44 eV to 3.21 eV, ε₁ is negative for one polarisation and positive for another, and that is the widest of several such stretches. But to count as hyperbolic it has to be larger in size than ε₂ in both, and no such range is 0.05 eV wide. Within that stretch it comes nearest at 2.54 eV, where ε is 1.5 + 16i along a, 5.2 + 19i along b and −5.4 + 19i along c."]}, "run_times": {"this_property": ["r²SCAN single point with independent-particle optics (11 atoms, 288 k-points, 144-point k-mesh for the optics, 208 bands, k·p interpolation between the k-points): 4.1 min on 4 vCPUs (AMD EPYC)."]}}